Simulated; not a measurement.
{"material": "amorphous Ge₀.₇Si₀.₃O₂ on monolayer WS₂", "family": "amorphous insulators on monolayer channels", "design": {"channel": "WS2", "host": "Ge", "guest": "Si", "share": 0.3, "nitrogen": 0}, "what": "one periodic stack of amorphous Ge₀.₇Si₀.₃O₂ and monolayer WS₂, with two interfaces", "formula": "W12Ge30H8O90S24Si13", "method": "A stack is periodic, with one perfect trigonal prismatic sheet of 12 formula units between the two faces of a film of the insulator. The film was melted and quenched alone by the learned potential PET-MAD, with every mass set to 25 u, and four hydrogens on each face, which extra anions balance (two H₂O in an oxide). Restraints kept it within 21 Å, the anions apart, and each hydrogen on an anion near its face. That potential, with D3's dispersion, laid the sheet on the film and set the stack's height. Then r²SCAN+rVV10 relaxed its atoms for up to about eight steps at Γ, and r²SCAN at one other k-point lined up the sheet and the film's middle by the potentials at their atoms. The insulator's edges are medians over 6 cells of the glass alone, which PET-MAD quenched and r²SCAN relaxed. They are from PBE0 with 1/ε∞ of exact exchange, in one snapshot of PET-MAD's zero-point and 300 K vibrations. The sheet is cut from the 2H crystal, as r²SCAN+rVV10 relaxes that. Its edges are the free sheet's in HSE06, each moved as spin–orbit coupling moves r²SCAN's. The code is our DFT code, but for the crystal, the spin–orbit shifts and the glass's ε∞, which are VASP's.", "check_against_measurements": {"summary": "This method failed its check, against 20 barriers for holes by photoemission on MoS₂ and WS₂ of one or more layers. A change of insulator was 1.31 eV off (root mean square), where 0.5 was allowed and predicting no change gives 1.28. The values were 1.0 eV off, and the worst, one each of TiO₂ and ZnO, 2.5 eV. Three changes of channel on silica were 0.95 eV off, against 0.57. Six conduction edges by internal photoemission were from 0.4 eV too low to 1.4 eV too high. These figures are from before hydrogen was tethered to the anions in the melt. The channel's gap, which the barrier for electrons subtracts, is unchecked, as are the density, the permittivity and the bonds.", "properties": {}}, "caveats": ["The barriers rest on the dipoles of the film's faces, which the potential and the assumed amount of hydrogen set, and the standard errors leave that out. The potential feels no long-range field, and nothing keeps a film unpolarised. So a stack's barriers are for the film's middle, between faces whose own can differ by 2 eV. An insulator that is grown on a sheet may meet it quite differently, and its screening of the sheet's gap isn't included.", "A stack has a gap if r²SCAN gives it over 0.3 eV at its one k-point. The others are averaged in, and the mean is unsound if they are the majority.", "By our own rule, a cell is partly crystallised if its cations' strongest Bragg peak is over half a perfect crystal's. Glassy ones have 0.15 to 0.4 of it, and some lie between.", "The hybrid's gaps of these glasses can miss those of real films by about 2 eV either way. Silica's is 9.9 eV against a measured 8.9 (Afanas'ev and Stesmans, 2000).", "The quick quench leaves defects in some films, such as molecules of water, or silicon with under four anions."], "this_stack": {"electron_barrier_ev": 0.649, "hole_barrier_ev": 4.711, "r2scan_gap_at_one_k_point_ev": 2.084}, "mean_of_all_stacks": {"electron_barrier_ev": 1.052, "hole_barrier_ev": 4.305, "percent_with_a_gap": 81.25}, "partly_crystallised": false, "strongest_bragg_peak_of_the_cations": 0.268, "closest_pair_across_without_hydrogen": {"atoms": "S–O", "angstrom": 3.0}, "hydrogens_on_no_anion": 0, "oxygens_with_two_or_more_hydrogens": 0, "silicons_with_under_four_anions": 0, "quench_ps": 15.0, "structure_from_learned_potential": {"lattice_angstrom": [[10.97, 0.0, 0.0], [-5.485, 9.5, 0.0], [0.0, 0.0, 28.225]], "sites_fractional": [["W", 0.1711, 0.6706, 0.0561], ["S", 0.8376, 0.338, 0.0016], ["S", 0.8378, 0.3354, 0.112], ["W", 0.3373, 0.0037, 0.0562], ["S", 0.0026, 0.6694, 0.0017], ["S", 0.0059, 0.6707, 0.1123], ["W", 0.1713, 0.1702, 0.0562], ["S", 0.8371, 0.8358, 0.0017], ["S", 0.8383, 0.8386, 0.1127], ["W", 0.3376, 0.5033, 0.0562], ["S", 0.0043, 0.1696, 0.0009], ["S", 0.0052, 0.1708, 0.1115], ["W", 0.5047, 0.8371, 0.0562], ["S", 0.1708, 0.5034, 0.0006], ["S", 0.1716, 0.5047, 0.1109], ["W", 0.5043, 0.3374, 0.0568], ["S", 0.1702, 0.0026, 0.001], ["S", 0.172, 0.0047, 0.112], ["W", 0.6715, 0.6711, 0.0578], ["S", 0.3388, 0.3371, 0.0009], ["S", 0.3372, 0.3373, 0.1118], ["W", 0.838, 0.0035, 0.0566], ["S", 0.5058, 0.6698, 0.0013], ["S", 0.5026, 0.6702, 0.112], ["W", 0.6711, 0.1695, 0.0561], ["S", 0.3383, 0.8376, 0.0011], ["S", 0.3376, 0.8374, 0.1114], ["W", 0.8379, 0.5039, 0.0576], ["S", 0.505, 0.1716, 0.0008], ["S", 0.5043, 0.1694, 0.1107], ["W", 0.0043, 0.8371, 0.057], ["S", 0.6729, 0.5062, 0.0033], ["S", 0.6701, 0.5028, 0.1131], ["W", 0.0048, 0.3366, 0.0563], ["S", 0.672, 0.0037, 0.0008], ["S", 0.6708, 0.0036, 0.1115], ["O", 0.416, 0.4533, 0.8623], ["Ge", 0.1516, 0.0786, 0.2723], ["O", 0.0128, 0.4476, 0.372], ["O", 0.2934, 0.8486, 0.4972], ["O", 0.5226, 0.2336, 0.2097], ["Ge", 0.4694, 0.5327, 0.3825], ["Ge", 0.8103, 0.0433, 0.752], ["O", 0.6602, 0.479, 0.6421], ["O", 0.0703, 0.3813, 0.209], ["O", 0.7185, 0.2736, 0.5432], ["O", 0.1122, 0.702, 0.5887], ["Si", 0.8787, 0.3039, 0.8735], ["O", 0.0237, 0.6674, 0.5026], ["O", 0.972, 0.9792, 0.2615], ["O", 0.4495, 0.5443, 0.6628], ["Ge", 0.5019, 0.6751, 0.6181], ["O", 0.1782, 0.7232, 0.6817], ["O", 0.6331, 0.9683, 0.7703], ["Si", 0.5064, 0.3107, 0.775], ["O", 0.997, 0.6641, 0.3374], ["O", 0.069, 0.4661, 0.7342], ["O", 0.1096, 0.6084, 0.8218], ["O", 0.1322, 0.9812, 0.5099], ["Ge", 0.2943, 0.9971, 0.5216], ["O", 0.8423, 0.1152, 0.2083], ["O", 0.8513, 0.0921, 0.4106], ["O", 0.3894, 0.104, 0.395], ["O", 0.8886, 0.4192, 0.2819], ["Ge", 0.6931, 0.0819, 0.394], ["O", 0.8288, 0.633, 0.2529], ["O", 0.2101, 0.4119, 0.8063], ["Ge", 0.5929, 0.4931, 0.8625], ["Si", 0.8377, 0.8186, 0.6019], ["Ge", 0.4419, 0.1305, 0.2595], ["Si", 0.1694, 0.6994, 0.4757], ["O", 0.1066, 0.2929, 0.4408], ["O", 0.7147, 0.2471, 0.8857], ["Ge", 0.4918, 0.4121, 0.6696], ["O", 0.4099, 0.7677, 0.625], ["O", 0.3395, 0.8909, 0.7592], ["O", 0.5752, 0.9293, 0.3632], ["O", 0.8214, 0.1904, 0.7228], ["O", 0.9282, 0.9277, 0.8801], ["Si", 0.8791, 0.7763, 0.8532], ["Si", 0.0114, 0.5927, 0.3866], ["O", 0.6048, 0.3323, 0.4329], ["O", 0.924, 0.8137, 0.799], ["O", 0.9549, 0.2054, 0.3026], ["O", 0.5141, 0.6102, 0.326], ["O", 0.3697, 0.2499, 0.6456], ["Ge", 0.0919, 0.3251, 0.6037], ["O", 0.2213, 0.3045, 0.5736], ["O", 0.2139, 0.4618, 0.2999], ["Ge", 0.9282, 0.8254, 0.7376], ["O", 0.5801, 0.2189, 0.6209], ["O", 0.4951, 0.0116, 0.8436], ["Ge", 0.246, 0.8887, 0.7081], ["O", 0.6232, 0.4167, 0.8127], ["Ge", 0.9789, 0.9633, 0.5335], ["O", 0.9624, 0.9873, 0.5959], ["O", 0.1662, 0.2012, 0.8631], ["O", 0.9576, 0.695, 0.8746], ["Ge", 0.8513, 0.5513, 0.3018], ["O", 0.8416, 0.7856, 0.5445], ["O", 0.8873, 0.447, 0.6633], ["O", 0.358, 0.4168, 0.487], ["O", 0.913, 0.3273, 0.817], ["Si", 0.9494, 0.1726, 0.4566], ["O", 0.8254, 0.5359, 0.5762], ["Ge", 0.3885, 0.4191, 0.5473], ["O", 0.1909, 0.7258, 0.9058], ["O", 0.1758, 0.1028, 0.3337], ["O", 0.8461, 0.6436, 0.723], ["Si", 0.4108, 0.1296, 0.6283], ["Si", 0.8729, 0.2935, 0.5367], ["O", 0.8776, 0.252, 0.4825], ["O", 0.3801, 0.5334, 0.2303], ["O", 0.1068, 0.9188, 0.7213], ["Ge", 0.2466, 0.4602, 0.456], ["Ge", 0.5047, 0.0162, 0.7808], ["Ge", 0.2085, 0.3881, 0.2428], ["O", 0.5272, 0.4023, 0.7282], ["O", 0.9382, 0.0509, 0.4913], ["O", 0.3702, 0.0201, 0.6719], ["Ge", 0.0782, 0.4521, 0.7944], ["O", 0.8752, 0.5536, 0.42], ["Ge", 0.5559, 0.9222, 0.3019], ["O", 0.6286, 0.5911, 0.4124], ["Ge", 0.349, 0.1986, 0.3548], ["O", 0.9941, 0.4533, 0.5478], ["Si", 0.5007, 0.1657, 0.4396], ["O", 0.3475, 0.5685, 0.4088], ["O", 0.3737, 0.3495, 0.382], ["Ge", 0.6616, 0.3652, 0.5807], ["O", 0.7415, 0.2221, 0.3542], ["O", 0.5928, 0.0867, 0.4404], ["O", 0.7034, 0.9199, 0.2797], ["O", 0.7098, 0.6753, 0.8613], ["O", 0.0284, 0.2658, 0.6613], ["O", 0.6846, 0.7888, 0.6206], ["O", 0.3286, 0.0375, 0.5818], ["O", 0.1835, 0.5046, 0.6201], ["Si", 0.9836, 0.5932, 0.5542], ["Si", 0.0537, 0.6211, 0.8743], ["Ge", 0.9088, 0.3227, 0.3285], ["O", 0.4556, 0.2459, 0.3043], ["O", 0.9013, 0.746, 0.6376], ["Ge", 0.8665, 0.0583, 0.2632], ["O", 0.4014, 0.769, 0.2861], ["Ge", 0.3871, 0.6047, 0.2879], ["O", 0.5436, 0.0542, 0.2724], ["O", 0.9322, 0.2183, 0.5726], ["O", 0.9174, 0.1858, 0.8917], ["Ge", 0.223, 0.6766, 0.6276], ["O", 0.4591, 0.5956, 0.5629], ["O", 0.7033, 0.4724, 0.3391], ["Ge", 0.7036, 0.4854, 0.4015], ["Ge", 0.949, 0.3436, 0.694], ["O", 0.534, 0.182, 0.7634], ["Ge", 0.9829, 0.0963, 0.8575], ["O", 0.2592, 0.013, 0.2514], ["O", 0.4198, 0.1392, 0.4894], ["O", 0.2083, 0.2316, 0.2371], ["O", 0.2068, 0.5752, 0.4863], ["O", 0.934, 0.0906, 0.7982], ["O", 0.5174, 0.3721, 0.5562], ["O", 0.9688, 0.4612, 0.8972], ["O", 0.1455, 0.6985, 0.4185], ["O", 0.6159, 0.4141, 0.912], ["Si", 0.284, 0.3323, 0.8316], ["Ge", 0.8371, 0.5797, 0.665], ["O", 0.3493, 0.2631, 0.7955], ["O", 0.8389, 0.9177, 0.7214], ["H", 0.5928, 0.2124, 0.1983], ["H", 0.7298, 0.5976, 0.2473], ["H", 0.9219, 0.2091, 0.2019], ["H", 0.0272, 0.4263, 0.2266], ["H", 0.3992, 0.962, 0.855], ["H", 0.6393, 0.1572, 0.8734], ["H", 0.6548, 0.3539, 0.9028], ["H", 0.2583, 0.6962, 0.9121]]}, "structure_after_r2scan": {"lattice_angstrom": [[10.97, 0.0, 0.0], [-5.485, 9.5, 0.0], [0.0, 0.0, 28.225]], "sites_fractional": [["W", 0.1959, 0.713, 0.0634], ["S", 0.8618, 0.3791, 0.0082], ["S", 0.8631, 0.3783, 0.1194], ["W", 0.3622, 0.0453, 0.0638], ["S", 0.0278, 0.7123, 0.0084], ["S", 0.0299, 0.7128, 0.1196], ["W", 0.1969, 0.2128, 0.0631], ["S", 0.8628, 0.8787, 0.008], ["S", 0.8628, 0.8802, 0.1195], ["W", 0.3636, 0.5459, 0.0632], ["S", 0.0295, 0.2124, 0.0076], ["S", 0.0306, 0.2126, 0.1182], ["W", 0.529, 0.8789, 0.0632], ["S", 0.1965, 0.5462, 0.0078], ["S", 0.1971, 0.5466, 0.1184], ["W", 0.5299, 0.3796, 0.0637], ["S", 0.1959, 0.045, 0.0079], ["S", 0.1961, 0.0466, 0.1193], ["W", 0.6964, 0.713, 0.064], ["S", 0.3643, 0.3794, 0.0076], ["S", 0.3625, 0.3793, 0.1191], ["W", 0.8625, 0.0456, 0.0633], ["S", 0.5304, 0.7126, 0.0078], ["S", 0.5289, 0.7126, 0.1191], ["W", 0.696, 0.2119, 0.0637], ["S", 0.3624, 0.8795, 0.0077], ["S", 0.3627, 0.8787, 0.1192], ["W", 0.8626, 0.5458, 0.0642], ["S", 0.5291, 0.2121, 0.0084], ["S", 0.5295, 0.2122, 0.1192], ["W", 0.0292, 0.8793, 0.0639], ["S", 0.6968, 0.5468, 0.0085], ["S", 0.6961, 0.5462, 0.1197], ["W", 0.0295, 0.3792, 0.0633], ["S", 0.6959, 0.0459, 0.0076], ["S", 0.6949, 0.0444, 0.1187], ["O", 0.3851, 0.3896, 0.8592], ["Ge", 0.1705, 0.0937, 0.2714], ["O", 0.0241, 0.4628, 0.3713], ["O", 0.3038, 0.8771, 0.4881], ["O", 0.5567, 0.3149, 0.2375], ["Ge", 0.4688, 0.5351, 0.3767], ["Ge", 0.784, 0.0003, 0.7437], ["O", 0.669, 0.4434, 0.6338], ["O", 0.0675, 0.3881, 0.2117], ["O", 0.7389, 0.3244, 0.5466], ["O", 0.1936, 0.713, 0.5774], ["Si", 0.8505, 0.2536, 0.8683], ["O", 0.0464, 0.6922, 0.5031], ["O", 0.9916, 0.9925, 0.2598], ["O", 0.4933, 0.5475, 0.6643], ["Ge", 0.5166, 0.6743, 0.6214], ["O", 0.135, 0.6962, 0.6714], ["O", 0.6075, 0.9259, 0.7626], ["Si", 0.4936, 0.271, 0.771], ["O", 0.9869, 0.666, 0.3344], ["O", 0.0482, 0.4299, 0.7321], ["O", 0.094, 0.5633, 0.8207], ["O", 0.1349, 0.0031, 0.5011], ["Ge", 0.2886, 0.0076, 0.519], ["O", 0.8501, 0.1225, 0.2111], ["O", 0.8426, 0.099, 0.4126], ["O", 0.3537, 0.1141, 0.4152], ["O", 0.8945, 0.4232, 0.2808], ["Ge", 0.6904, 0.0957, 0.3921], ["O", 0.8185, 0.6267, 0.2498], ["O", 0.1856, 0.363, 0.8013], ["Ge", 0.5637, 0.4368, 0.8624], ["Si", 0.8486, 0.8313, 0.6021], ["Ge", 0.4709, 0.1523, 0.2667], ["Si", 0.1819, 0.7234, 0.4698], ["O", 0.095, 0.304, 0.4439], ["O", 0.687, 0.1934, 0.8821], ["Ge", 0.5121, 0.4011, 0.669], ["O", 0.4174, 0.7501, 0.6415], ["O", 0.3166, 0.8452, 0.7494], ["O", 0.5731, 0.9509, 0.3584], ["O", 0.7984, 0.1495, 0.715], ["O", 0.8954, 0.8742, 0.8675], ["Si", 0.8357, 0.7191, 0.8424], ["Si", 0.01, 0.6022, 0.3836], ["O", 0.5996, 0.3389, 0.4332], ["O", 0.8449, 0.742, 0.7861], ["O", 0.9709, 0.2162, 0.3049], ["O", 0.5201, 0.6307, 0.3239], ["O", 0.373, 0.2472, 0.6443], ["Ge", 0.0858, 0.3066, 0.6064], ["O", 0.2092, 0.292, 0.5705], ["O", 0.2203, 0.4881, 0.2995], ["Ge", 0.8902, 0.7763, 0.726], ["O", 0.5341, 0.1609, 0.6102], ["O", 0.4641, 0.9714, 0.8356], ["Ge", 0.2091, 0.854, 0.7053], ["O", 0.598, 0.3564, 0.8142], ["Ge", 0.9843, 0.9728, 0.5316], ["O", 0.9721, 0.0008, 0.5941], ["O", 0.1392, 0.1403, 0.8514], ["O", 0.9226, 0.6424, 0.8601], ["Ge", 0.8438, 0.5473, 0.2986], ["O", 0.8587, 0.7939, 0.5452], ["O", 0.8813, 0.4055, 0.6557], ["O", 0.3532, 0.428, 0.4866], ["O", 0.8861, 0.2817, 0.8117], ["Si", 0.938, 0.1795, 0.4589], ["O", 0.914, 0.5932, 0.5893], ["Ge", 0.3743, 0.4209, 0.5471], ["O", 0.1419, 0.677, 0.9063], ["O", 0.1815, 0.0944, 0.3334], ["O", 0.8467, 0.5996, 0.711], ["Si", 0.3717, 0.1018, 0.6264], ["Si", 0.8801, 0.3145, 0.5388], ["O", 0.8601, 0.2515, 0.4861], ["O", 0.3813, 0.5476, 0.2286], ["O", 0.077, 0.8822, 0.7262], ["Ge", 0.2442, 0.4703, 0.4534], ["Ge", 0.4788, 0.9725, 0.7732], ["Ge", 0.2114, 0.4046, 0.244], ["O", 0.5434, 0.3797, 0.7265], ["O", 0.9301, 0.0589, 0.4934], ["O", 0.3243, 0.9921, 0.6689], ["Ge", 0.0554, 0.4073, 0.7921], ["O", 0.8733, 0.5556, 0.4179], ["Ge", 0.5739, 0.9434, 0.2966], ["O", 0.6234, 0.5898, 0.4092], ["Ge", 0.3443, 0.1857, 0.3614], ["O", 0.0179, 0.467, 0.5405], ["Si", 0.4987, 0.1759, 0.4463], ["O", 0.3428, 0.563, 0.4041], ["O", 0.3749, 0.355, 0.3672], ["Ge", 0.6143, 0.3254, 0.5822], ["O", 0.7554, 0.2418, 0.3546], ["O", 0.585, 0.0937, 0.4381], ["O", 0.7237, 0.9319, 0.2841], ["O", 0.6718, 0.6193, 0.8582], ["O", 0.0285, 0.2347, 0.6625], ["O", 0.6897, 0.8038, 0.6128], ["O", 0.2751, 0.025, 0.5804], ["O", 0.1813, 0.4836, 0.6257], ["Si", 0.0376, 0.619, 0.5536], ["Si", 0.0196, 0.5722, 0.87], ["Ge", 0.9228, 0.3347, 0.3282], ["O", 0.4747, 0.181, 0.3275], ["O", 0.8882, 0.7544, 0.6436], ["Ge", 0.8842, 0.0692, 0.2646], ["O", 0.4176, 0.7932, 0.2803], ["Ge", 0.3944, 0.6261, 0.285], ["O", 0.5732, 0.0727, 0.2605], ["O", 0.9218, 0.2303, 0.5767], ["O", 0.896, 0.1377, 0.8836], ["Ge", 0.2359, 0.6601, 0.6302], ["O", 0.4403, 0.5923, 0.5678], ["O", 0.6964, 0.4688, 0.3367], ["Ge", 0.7014, 0.4863, 0.3989], ["Ge", 0.9341, 0.3067, 0.6909], ["O", 0.5124, 0.139, 0.7554], ["Ge", 0.9554, 0.0458, 0.8478], ["O", 0.292, 0.0467, 0.2493], ["O", 0.4469, 0.1547, 0.5014], ["O", 0.2254, 0.255, 0.2427], ["O", 0.2249, 0.6036, 0.4798], ["O", 0.9099, 0.0477, 0.7886], ["O", 0.5095, 0.3819, 0.5548], ["O", 0.936, 0.4111, 0.8919], ["O", 0.1434, 0.7167, 0.414], ["O", 0.5958, 0.3738, 0.9143], ["Si", 0.2591, 0.2801, 0.8243], ["Ge", 0.873, 0.5694, 0.6511], ["O", 0.3325, 0.2281, 0.7846], ["O", 0.8077, 0.8767, 0.7105], ["H", 0.5596, 0.3016, 0.2036], ["H", 0.7201, 0.5757, 0.241], ["H", 0.9247, 0.2181, 0.2036], ["H", 0.0194, 0.428, 0.2297], ["H", 0.3864, 0.886, 0.8483], ["H", 0.6089, 0.1063, 0.8694], ["H", 0.6264, 0.3062, 0.9066], ["H", 0.1773, 0.6342, 0.9279]]}, "definitions": "The barrier for holes is the channel's valence edge less the insulator's, and that for electrons is the insulator's conduction edge less the channel's. By our own rule, the glass's valence edge passes over one filled level for every 20 anions, which in oxides usually puts it 0.2 to 0.7 eV under the highest, and with nitrogen can put it further. Its conduction edge passes over up to as many empty levels that are spread over fewer than ten atoms.", "run_times": ["r²SCAN and HSE06 on the channel in our DFT code, 2 runs (3 to 12 atoms): 22 to 28 s each on 16 vCPUs (AMD EPYC, Intel Xeon).", "melt, quench and vibrations of the glass with PET-MAD, 6 runs (111 atoms): 1,515 to 1,641 s each on 4 vCPUs (AMD EPYC).", "r²SCAN relaxation of the glass in our DFT code, 6 runs (111 atoms): 100 to 684 s each on 16 vCPUs (AMD EPYC).", "levels of the glass in our DFT code, once with HSE06 and twice with dielectric-dependent PBE0, 6 runs (111 atoms): 326 to 715 s each on 16 vCPUs (AMD EPYC, Intel Xeon).", "melt and quench of the film with PET-MAD, 16 runs (141 atoms): 900 to 4,262 s each on 4 vCPUs (AMD EPYC, Intel Xeon).", "relaxation of the sheet on the film with PET-MAD and D3, 16 runs (177 atoms): 357 to 1,102 s each on 4 vCPUs (AMD EPYC, Intel Xeon).", "r²SCAN+rVV10 relaxation of the stack in our DFT code, 16 runs (177 atoms): 71 to 198 s each on 16 vCPUs (AMD EPYC, Intel Xeon)."]}